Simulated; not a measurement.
{"material": "AlN with Zn on 16.7% of the cation sites and Si on 16.7% of the cation sites, as a (0001) film at -2% biaxial strain", "wanted": "its permittivity, stiffness and piezoelectric constants", "series": ["AlN with 8 X on cation sites and 8 Si on cation sites, in a cell of 48 formula units, as a film at -2% strain: the element X changes", "AlN with 8 Zn on cation sites and 8 X on cation sites, in a cell of 48 formula units, as a film at -2% strain: the element X changes", "AlN with n Zn on cation sites and n Si on cation sites, in a cell of 48 formula units, as a film at -2% strain: the number n changes", "AlN with 8 Zn on cation sites and 8 Si on cation sites, in a cell of 48 formula units, as a film: the strain changes"], "method": "Plane-wave PAW DFT in our DFT code, at 0 K, in a neutral periodic cell of 48 formula units, Al32Zn8Si8N48, with a smooth cutoff centred at 570 eV (510 in HSE06). Structures were searched with the learned potential PET-MAD, and relaxed on the forces of r²SCAN+rVV10. The cations are in one fixed quasi-random arrangement. The film is a bulk cell with no surfaces, whose plane is held at this strain from the same composition's stress-free wurtzite phase (positive is tensile). Its height is free. Values in r²SCAN, PBEsol and LDA are each relaxed again in that functional, on its own lattice. Gaps are between the last filled and the first empty level on four k-points that include Γ, after a search for lower electronic states, and HSE06's are on the r²SCAN+rVV10 structures. Optical permittivities and Born charges are by perturbation theory, on k-points that our DFT code refines. The ions' harmonic response, the stiffness and the Berry phases are by finite differences on the k-point (¼, ¼, ¼).", "definitions": "Permittivities are relative and at fixed strain, stiffnesses are at fixed field, and piezoelectric constants are the proper ones. All are those of one domain, with no part from moving walls, hopping defects or a change of phase. Axis 3 is c, from a cation to the anion that it bonds along c, and the tensors are averaged about it. d33f = e33/C33 and e31f = e31 − e33·C13/C33 are a clamped film's, kt² = e33²/(e33² + ε₀·ε33·C33), and the sound speed is the longitudinal one at open circuit. Stiffnesses are the slopes of the stress in the strained state, and C13 is that of σ3. The effective polar frequency is that at which one vibration with all the Born charges' strength would give the ions' part of the permittivity. The shifts are means along axis 3, for a field or a strain along it, and linearity is tested only there. Coordinations are Hoppe's effective ones.", "known_errors": ["Mean errors of r²SCAN+rVV10 against measurements at room temperature, with marks that were set beforehand: undoped wurtzites' stiffness, 5% on 15 values (mark 10%); undoped wurtzites' piezoelectric constants, 17% on 6 values (mark 20%); undoped wurtzites' static permittivity, 8% on 5 values (mark 15%); AlScN's stiffness, 5% on 14 values (mark 10%) and 8% on 6 changes with doping (mark 50%); AlScN's piezoelectric constants e, 10% on 11 values (mark 20%) and 22% on 2 changes with doping (mark 50%); AlScN's piezoelectric constants d, 13% on 7 values (mark 30%); d33 in wurtzite alloys other than AlScN, 57% on 4 values (mark 30%), which misses; their gain in d33, 37% on 6 changes with doping (mark 50%); AlN alloys' coupling, 36% on 7 values (mark 30%) and 65% on 2 changes with doping (mark 50%), which misses; AlN alloys' sound speed, 6% on 5 values (mark 7%) and 20% on 3 changes with doping (mark 50%); AlN alloys' static permittivity, 19% on 8 values (mark 20%); wurtzites' optical permittivity, 12% on 11 values (mark 10%) and 37% on 5 changes with doping (mark 50%), which misses.", "For AlN and its alloys alone, the sizes were off by these amounts: static permittivity −35 to +15% (9 values); constants e −13 to +24% (14 values); constants d −22 to +28% (9 values); coupling −4 to +94% (7 values); stiffness −16 to +14% (19 values); optical permittivity −6 to −3% (3 values).", "Most alloys' measured values are films' or resonators', and laboratories differ by up to about half, so that error may not all be the method's. Strained films, GaN's piezoelectric constants and hosts other than AlN, GaN and ZnO weren't checked against measurements.", "Against denser k-meshes, in three alloys, the semilocal permittivities, stiffnesses and e33 moved by 0.2% at most, and the shears' e by under 2%.", "In 8 polar cells VASP, along our DFT code's patterns of shifts, differed on average by 12.6% in the ions' part of ε33, 1.2% in e33 and 0.3% in C33.", "In 12 nitride alloys, the standard deviation between two or three quasi-random arrangements was 0 to 8% in e33, 1 to 12% in d33f and 0 to 5% in ε33."], "phases": {"wurtzite": {"static_permittivity_33": {"r²SCAN+rVV10": 9.39, "r²SCAN": 9.44, "PBEsol": 10.02, "LDA": 9.73}, "static_permittivity_11": {"r²SCAN+rVV10": 8.15, "r²SCAN": 8.17, "PBEsol": 8.72, "LDA": 8.5}, "optical_permittivity_33": {"r²SCAN+rVV10": 4.68, "r²SCAN": 4.66, "PBEsol": 5.11, "LDA": 5.01}, "optical_permittivity_11": {"r²SCAN+rVV10": 4.42, "r²SCAN": 4.41, "PBEsol": 4.81, "LDA": 4.72}, "e33_C_per_m2": {"r²SCAN+rVV10": 0.89, "r²SCAN": 0.83, "PBEsol": 0.94, "LDA": 1.01}, "e31_C_per_m2": {"r²SCAN+rVV10": -0.67, "r²SCAN": -0.65, "PBEsol": -0.7, "LDA": -0.72}, "e15_C_per_m2": {"r²SCAN+rVV10": -0.45, "r²SCAN": -0.43, "PBEsol": -0.48, "LDA": -0.5}, "d33f_pm_per_V": {"r²SCAN+rVV10": 2.01, "r²SCAN": 1.91, "PBEsol": 2.28, "LDA": 2.3}, "e31f_C_per_m2": {"r²SCAN+rVV10": -0.89, "r²SCAN": -0.86, "PBEsol": -0.95, "LDA": -1.0}, "thickness_coupling_kt2_percent": {"r²SCAN+rVV10": 2.1, "r²SCAN": 1.9, "PBEsol": 2.4, "LDA": 2.6}, "C33_GPa": {"r²SCAN+rVV10": 441, "r²SCAN": 438, "PBEsol": 414, "LDA": 437}, "C11_GPa": {"r²SCAN+rVV10": 424, "r²SCAN": 422, "PBEsol": 394, "LDA": 414}, "C12_GPa": {"r²SCAN+rVV10": 168, "r²SCAN": 164, "PBEsol": 161, "LDA": 171}, "C13_GPa": {"r²SCAN+rVV10": 112, "r²SCAN": 110, "PBEsol": 111, "LDA": 118}, "C44_GPa": {"r²SCAN+rVV10": 104, "r²SCAN": 105, "PBEsol": 94, "LDA": 98}, "sound_speed_along_c_km_per_s": {"r²SCAN+rVV10": 10.73, "r²SCAN": 10.69, "PBEsol": 10.43, "LDA": 10.61}, "gap_eV": {"r²SCAN+rVV10": 3.14, "r²SCAN": 3.15, "PBEsol": 2.54, "LDA": 2.79, "HSE06": 4.02}, "lattice_constants_A": {"r²SCAN+rVV10": [3.036, 5.052], "r²SCAN": [3.04, 5.058], "PBEsol": [3.043, 5.064], "LDA": [3.018, 5.024]}, "what_explains_them_in_r²SCAN+rVV10": {"c_over_a": 1.664, "mean_u": 0.3739, "least_and_most_buckling_of_a_column_A": [0.54, 0.74], "volume_per_cation_site_A3": 20.16, "density_g_per_cm3": 3.918, "by_element": {"Al": {"coordination": 3.9, "bond_A": 1.863, "bader_charge_e": 2.5, "born_charge_11_33_e": [2.58, 2.72], "shift_against_N_pm_per_MV_per_cm": 0.2, "shift_against_N_pm_per_percent_of_strain": 0.75}, "Zn": {"coordination": 3.9, "bond_A": 1.986, "bader_charge_e": 1.11, "born_charge_11_33_e": [1.73, 1.89], "shift_against_N_pm_per_MV_per_cm": 0.21, "shift_against_N_pm_per_percent_of_strain": 0.99}, "Si": {"coordination": 3.9, "bond_A": 1.754, "bader_charge_e": 3.16, "born_charge_11_33_e": [3.13, 3.23], "shift_against_N_pm_per_MV_per_cm": 0.17, "shift_against_N_pm_per_percent_of_strain": 0.44}, "N": {"coordination": 3.7, "bond_A": 1.85, "bader_charge_e": -2.38, "born_charge_11_33_e": [-2.53, -2.67]}}, "mean_stress_in_the_plane_GPa": -10.1, "effective_polar_frequency_11_33_per_cm": [673, 629], "ions'_part_of_the_permittivity_33": {"linear": 4.71, "between fields of ±1 MV/cm": 4.71}, "with_the_ions_clamped": {"e33_C_per_m2": -0.64, "C33_GPa": 535}, "ions'_part_of_e33_C_per_m2": {"linear": 1.53, "between strains of ±0.5%": 1.53}}}}, "changes": {"from": "AlN with Zn on 16.7% of the cation sites and Si on 16.7% of the cation sites, as a (0001) film at 0% biaxial strain", "the wurtzite phase's static permittivity along c": {"r²SCAN+rVV10": -0.29, "r²SCAN": -0.29, "PBEsol": -0.34, "LDA": -0.32, "methods_agree_on_the_sign": "yes"}, "the wurtzite phase's e33, in C/m²": {"r²SCAN+rVV10": -0.3, "r²SCAN": -0.31, "PBEsol": -0.32, "LDA": -0.32, "methods_agree_on_the_sign": "yes"}, "the wurtzite phase's d33 with its plane clamped, in pm/V": {"r²SCAN+rVV10": -1.06, "r²SCAN": -1.04, "PBEsol": -1.21, "LDA": -1.17, "methods_agree_on_the_sign": "yes"}, "the wurtzite phase's thickness coupling kt², in %": {"r²SCAN+rVV10": -2.0, "r²SCAN": -1.9, "PBEsol": -2.2, "LDA": -2.3, "methods_agree_on_the_sign": "yes"}, "the wurtzite phase's C33, in GPa": {"r²SCAN+rVV10": 52, "r²SCAN": 51, "PBEsol": 52, "LDA": 54, "methods_agree_on_the_sign": "yes"}}, "r²SCAN+rVV10_structure_of_the_wurtzite_phase": {"cell_A": [[9.108, 0.0, 0.0], [0.0, 10.517, 0.0], [0.0, 0.0, 10.103]], "fractional_positions": {"Al": "0.9985 0.9956 0.9984; 0.1682 0.2477 0.0006; 0.0020 0.1651 0.2498; 0.0023 0.9987 0.5014; 0.1701 0.2484 0.5031; 0.0020 0.1654 0.7487; 0.1679 0.4163 0.7447; 0.9966 0.6659 0.2491; 0.1673 0.9178 0.2491; 0.0023 0.5000 0.5044; 0.9998 0.6673 0.7475; 0.1665 0.9142 0.7478; 0.3312 0.1640 0.2464; 0.4964 0.4173 0.2498; 0.4962 0.2493 0.5013; 0.3312 0.5005 0.0032; 0.5015 0.7495 0.9948; 0.5024 0.9205 0.2533; 0.5010 0.7538 0.5008; 0.5014 0.9160 0.7498; 0.8359 0.2498 0.9973; 0.6654 0.1678 0.2502; 0.6643 0.0030 0.5004; 0.8347 0.2474 0.5009; 0.6624 0.1691 0.7483; 0.8341 0.4163 0.7472; 0.6683 0.4995 0.9992; 0.8300 0.9190 0.2549; 0.6653 0.4993 0.5009; 0.8325 0.7534 0.5018; 0.6672 0.6663 0.7490; 0.8326 0.9193 0.7487", "Zn": "0.1662 0.4124 0.2537; 0.3368 0.9984 0.9982; 0.3347 0.0019 0.5048; 0.3362 0.1654 0.7522; 0.5013 0.4170 0.7512; 0.3366 0.6707 0.7491; 0.6660 0.0022 0.9998; 0.8270 0.7542 0.9991", "Si": "0.0017 0.4994 0.9978; 0.1695 0.7460 0.9973; 0.1602 0.7504 0.4985; 0.4996 0.2532 0.0013; 0.3340 0.6646 0.2478; 0.3293 0.4973 0.5023; 0.8354 0.4174 0.2484; 0.6681 0.6660 0.2555", "N": "0.9980 0.9963 0.1874; 0.1641 0.2426 0.1829; 0.0016 0.1663 0.4356; 0.1721 0.4226 0.4481; 0.0018 0.0003 0.6856; 0.1572 0.2546 0.6855; 0.0017 0.1653 0.9379; 0.1587 0.4211 0.9421; 0.9827 0.5015 0.1759; 0.1742 0.7420 0.1817; 0.0061 0.6665 0.4365; 0.1561 0.8987 0.4320; 0.9991 0.5015 0.6886; 0.1559 0.7510 0.6684; 0.0176 0.6559 0.9427; 0.1553 0.8960 0.9377; 0.3339 0.9951 0.1980; 0.5018 0.2539 0.1806; 0.3329 0.1774 0.4285; 0.4895 0.4267 0.4365; 0.3318 0.9887 0.6964; 0.5082 0.2493 0.6777; 0.3434 0.1820 0.9514; 0.4985 0.4136 0.9573; 0.3396 0.5130 0.1900; 0.5017 0.7381 0.1973; 0.3221 0.6633 0.4302; 0.5096 0.9111 0.4333; 0.3258 0.4999 0.6701; 0.5116 0.7514 0.6790; 0.3255 0.6677 0.9508; 0.5027 0.9059 0.9314; 0.6680 0.0031 0.1981; 0.8329 0.2624 0.1890; 0.6668 0.1730 0.4341; 0.8371 0.4189 0.4235; 0.6681 0.0031 0.6858; 0.8347 0.2508 0.6874; 0.6592 0.1885 0.9382; 0.8447 0.4229 0.9404; 0.6752 0.5038 0.1971; 0.8221 0.7458 0.2042; 0.6664 0.6637 0.4282; 0.8340 0.9182 0.4408; 0.6797 0.5047 0.6804; 0.8349 0.7501 0.6869; 0.6572 0.6570 0.9344; 0.8407 0.9214 0.9285"}}, "run_times": ["one phase's search with PET-MAD, and its r²SCAN+rVV10 relaxations in our DFT code (96 atoms): 139 s on 4 vCPUs (AMD EPYC).", "one phase's search with PET-MAD, and its r²SCAN+rVV10 relaxations in our DFT code (96 atoms): 171 s on 8 vCPUs (AMD EPYC).", "one phase's r²SCAN+rVV10 relaxations in our DFT code as a clamped film, with starts and steps from PET-MAD (96 atoms): 196 s on 8 vCPUs (Intel Xeon).", "r²SCAN+rVV10 relaxations and responses to fields and strains, for 1 phase, in our DFT code (96 atoms): 1,509 s on 16 vCPUs (Intel Xeon).", "the phases relaxed again in r²SCAN, in our DFT code, with steps from PET-MAD (96 atoms): 350 s on 8 vCPUs (Intel Xeon).", "r²SCAN relaxations and responses to fields and strains, for 1 phase, in our DFT code (96 atoms): 333 s on 16 vCPUs (AMD EPYC).", "the phases relaxed again in PBEsol, in our DFT code, with steps from PET-MAD (96 atoms): 53 s on 8 vCPUs (Intel Xeon).", "PBEsol relaxations and responses to fields and strains, for 1 phase, in our DFT code (96 atoms): 346 s on 16 vCPUs (AMD EPYC).", "the phases relaxed again in LDA, in our DFT code, with steps from PET-MAD (96 atoms): 135 s on 8 vCPUs (Intel Xeon).", "LDA relaxations and responses to fields and strains, for 1 phase, in our DFT code (96 atoms): 273 s on 16 vCPUs (AMD EPYC).", "HSE06 single points in our DFT code, with a search for lower electronic states (96 atoms): 11 s on one H100."]}